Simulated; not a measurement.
{"formula": "Sb2Te", "space_group": "P-3m1", "property": "core-level shift in X-ray photoemission", "of": {"line": "Te 3d", "reference": "NiTe₂, in space group 164"}, "method": {"name": "r²SCAN without spin–orbit coupling, with a core electron lifted to the Fermi level on one atom in a supercell of 81 atoms, and the valence electrons relaxed (ΔSCF). Our own script subtracts the reference crystal's result", "program": "VASP 6.6.1", "known_error": "In our tests on 43 lines of metals it missed the measured shifts by 0.3 eV on average, and Pd's and Pt's in intermetallics were about 0.6 too high."}, "notes": ["The sites of Te are numbered as the structure lists them, and a value without a site is the mean over its atoms.", "A positive shift is a higher binding energy than the reference's. The initial-state part is from the level's depth in the ground state, and the screening part is positive where the hole is screened less well than in the reference. Satellites, vibrations and surfaces are left out.", "The level's depth is from the crystal's own cell, and the screening part from two runs of the supercell with the same settings, with the hole and without. There the hole's atom is a species of its own, and the others may have softer PAW files.", "The reference was calculated at its measured structure."], "caution": "The crystal's structure or ground state is in some doubt; see the notes after the results.", "structure": {"cell": {"a": 4.31, "c": 17.788}, "sites": [["Sb", "2c", 0, 0, 0.3489], ["Sb", "2d", "1/3", "2/3", 0.11], ["Sb", "2d", "1/3", "2/3", 0.4344], ["Te", "1a", 0, 0, 0], ["Te", "2d", "1/3", "2/3", 0.7948]], "relaxed_in": "r²SCAN+rVV10", "starting_structure": "a calculated one from the Materials Project"}, "values": {"binding_energy_from_the_fermi_level_eV": 572.94, "binding_energy_shift_eV": 0.32, "initial_state_part_eV": 0.05, "screening_part_eV": 0.27, "binding_energy_from_the_fermi_level_by_site_eV": {"Te1": 572.86, "Te2": 572.98}, "binding_energy_shift_by_site_eV": {"Te1": 0.24, "Te2": 0.36}, "initial_state_part_by_site_eV": {"Te1": -0.09, "Te2": 0.12}, "screening_part_by_site_eV": {"Te1": 0.33, "Te2": 0.23}, "counted_from": "the Fermi level", "reference_counted_from": "the Fermi level"}, "ground_state": {"method": "r²SCAN+rVV10", "program": "our DFT code", "energy_above_hull_meV_per_atom": 5, "magnetic_order": "none"}, "notes_on_the_results": {"notes": ["The remaining notes are on the crystal's structure and ground state.", "The ground state's bands, in r²SCAN+rVV10, touch or overlap only slightly, and that functional can close a real gap."]}, "run_times": {"this_property": ["VASP, r²SCAN ground state with its core levels, 2 runs: 87 s (3 atoms, 3,757 k-points) and 2.2 min (9 atoms, 441 k-points) on 16 vCPUs.", "VASP, r²SCAN ΔSCF core-level binding energy from a ground state and a core-hole run, 3 runs: from 10 min (54 atoms, 25 k-points) to 22 min (81 atoms, 18 k-points) on 16 vCPUs, summing to 53 min.", "Together these used 15 vCPU-hours.", "Its runs, timed or not, include those on its reference."]}}